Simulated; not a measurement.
{"formula": "Mg16MnAl12", "space_group": "Cm", "property": "relaxed structure and formation energy", "method": {"name": "r²SCAN", "program": "dft", "known_error": "On magnetic metals in our tests, it missed measured formation enthalpies by 0.08 eV per atom and volumes by 2% on average. Its competing phases and elements may have used any of our builds. Put on one zero, their energies agreed within 0.13 meV per atom in nine of ten, but about one magnetic run in fifty ended in another state."}, "notes": ["A learned potential took the relaxation's first steps, and DFT finished it. No distortion of lower symmetry was looked for, except any that an order of spins or orbitals brings, so the crystal may be unstable against one.", "The hull is built from a list of measured and predicted phases of these elements, in the same method. Most of those were relaxed by a learned potential and then loosely by DFT, which in a few left the potential's cell as it was.", "In our tests the cohesive energies of 22 transition metals missed by 0.4 eV per atom on average, and a compound carries its elements' errors in proportion.", "The states at the Fermi level are averaged over about 0.1 eV.", "A label such as Mg1 counts that element's sites, in the structure's order.", "The formation energy is relative to hcp Mg, antiferromagnetic δ-Mn (lower in r²SCAN than its usual form) and fcc Al.", "r²SCAN can give a metal moments that are too large, or that the real one lacks, and can choose the wrong order."], "structure": {"cell": {"a": 10.403, "b": 14.721, "c": 8.96, "beta": 124.97}, "sites": [["Mg", "2a", 0, 0, 0], ["Mg", "2a", 0.0117, 0, 0.653], ["Mg", "2a", 0.3436, 0, 0.3492], ["Mg", "2a", 0.6026, 0, 0.2904], ["Mg", "4b", 0.0136, 0.3018, 0.3177], ["Mg", "4b", 0.0365, 0.3613, 0.9952], ["Mg", "4b", 0.1999, 0.1972, 0.6883], ["Mg", "4b", 0.3278, 0.3282, 0.0049], ["Mg", "4b", 0.3401, 0.3416, 0.3981], ["Mg", "4b", 0.4404, 0.157, 0.6035], ["Mn", "2a", 0.3157, 0, 0.7018], ["Al", "2a", 0.6212, 0, 0.8161], ["Al", "2a", 0.8157, 0, 0.1826], ["Al", "4b", 0.0973, 0.0912, 0.3773], ["Al", "4b", 0.1806, 0.1835, 0.1862], ["Al", "4b", 0.2272, 0.4076, 0.6387], ["Al", "4b", 0.2753, 0.0894, -0.0012], ["Al", "4b", 0.4974, 0.3172, 0.8172]], "relaxed_in": "r²SCAN", "before_relaxation": {"source": "a calculated one from the Alexandria database", "space_group": "Cm", "cell": {"a": 10.464, "b": 14.772, "c": 9.033, "beta": 125.1}, "sites": [["Mg", "2a", 0, 0, 0], ["Mg", "2a", 0.0164, 0, 0.656], ["Mg", "2a", 0.3435, 0, 0.3507], ["Mg", "2a", 0.602, 0, 0.2921], ["Mg", "4b", 0.015, 0.3007, 0.3192], ["Mg", "4b", 0.0358, 0.3643, 0.9944], ["Mg", "4b", 0.2008, 0.196, 0.6899], ["Mg", "4b", 0.3259, 0.3277, 0.004], ["Mg", "4b", 0.3401, 0.3424, 0.4001], ["Mg", "4b", 0.4403, 0.1576, 0.6032], ["Mn", "2a", 0.3155, 0, 0.6936], ["Al", "2a", 0.6199, 0, 0.8136], ["Al", "2a", 0.8154, 0, 0.1811], ["Al", "4b", 0.098, 0.091, 0.3781], ["Al", "4b", 0.1801, 0.1846, 0.1872], ["Al", "4b", 0.2288, 0.4073, 0.6395], ["Al", "4b", 0.2759, 0.0898, 0.0028], ["Al", "4b", 0.4984, 0.3164, 0.8194]]}}, "values": {"formation_energy_eV_per_atom": -0.019, "energy_above_hull_meV_per_atom": 27, "cohesive_energy_eV_per_atom": 2.56, "band_gap_eV": 0.0, "states_at_fermi_level_per_eV_per_atom": 0.32, "unenhanced_sommerfeld_coefficient_mJ_per_K2_per_mol_of_atoms": 0.75, "density_g_per_cm3": 2.27, "volume_Å3_per_atom": 19.39, "magnetic_order": "antiferromagnetic", "kind_of_order_is_decided_in_this_method": true, "net_moment_μB_per_formula_unit": 0.0, "dimensions_of_bonding": 3, "is_polar": true, "nearest_neighbours_Å": {"Al–Al": 2.63, "Mn–Al": 2.72, "Mg–Al": 2.82, "Mg–Mn": 2.93, "Mg–Mg": 2.99}, "neighbours": {"Mg1": "4 Mg (2 at 3.11, 1 at 3.12 and 1 at 3.18 Å) and 12 Al at 3.14 to 3.29 Å", "Mg2": "1 Mn at 2.93 Å, 9 Al at 3.02 to 3.47 Å and 6 Mg at 3.03 to 3.58 Å", "Mg3": "6 Mg (4 at 2.99 to 3.12 and 2 at 3.51 Å), 9 Al (6 at 3.03 to 3.09 and 3 at 3.46 to 3.55 Å) and 1 Mn at 3.33 Å", "Mg4": "5 Al (1 at 2.88, 2 at 2.94 and 2 at 3.15 Å) and 8 Mg (7 at 3.03 to 3.12 and 1 at 3.58 Å)", "Mg5 and Mg9": "5 Al at 2.86 to 3.18 Å and 8 Mg at 3.01 to 3.51 Å", "Mg6": "5 Al at 2.83 to 3.14 Å, 7 Mg (6 at 3.02 to 3.17 and 1 at 3.57 Å) and 1 Mn at 3.07 Å", "Mg7 and Mg10": "5 Al at 2.82 to 3.17 Å, 7 Mg at 2.99 to 3.55 Å and 1 Mn at 3.02 to 3.12 Å", "Mg8": "7 Mg at 3.01 to 3.57 Å and 9 Al (6 at 3.03 to 3.12 and 3 at 3.52 to 3.55 Å)", "Mn": "5 Al (1 at 2.72, 2 at 2.80 and 2 at 3.21 Å) and 8 Mg at 2.93 to 3.33 Å", "Al1": "3 Al (1 at 2.69 and 2 at 2.76 Å), 1 Mn at 2.72 Å and 8 Mg at 2.90 to 3.46 Å [distorted icosahedron]", "Al2 and Al4": "3 Al at 2.69 to 2.76 Å and 9 Mg at 2.86 to 3.52 Å [distorted icosahedron]", "Al3": "3 Al (2 at 2.69 and 1 at 2.75 Å), 1 Mn at 2.80 Å and 8 Mg at 2.82 to 3.35 Å [distorted icosahedron]", "Al5 and Al7": "3 Al at 2.66 to 2.76 Å and 8 Mg at 2.88 to 3.19 Å", "Al6": "3 Al (1 at 2.63, 1 at 2.74 and 1 at 2.76 Å), 7 Mg at 2.83 to 3.16 Å and 1 Mn at 3.21 Å"}, "lowest_mixture_of_other_formulas": [{"formula": "Mg3Al2", "space_group": "P4_132", "share_of_atoms": 0.747, "formation_energy_eV_per_atom": -0.018, "structure_is_from": "OQMD"}, {"formula": "Mn3Al10", "space_group": "P6_3/mmc", "share_of_atoms": 0.149, "formation_energy_eV_per_atom": -0.214, "structure_is_from": "the Materials Project"}, {"formula": "Mg", "share_of_atoms": 0.103}], "energy_above_that_mixture_meV_per_atom": 27}, "notes_on_the_results": {"notes": ["Another structure of this formula, one from the Materials Project in space group R3m, lies 9 meV per atom above the crystal."]}, "run_times": {"relaxation_and_ground_state": ["The learned potential PET-OMat, first guess at the structure, which DFT may not use (29 atoms): 10 s on 4 vCPUs (AMD EPYC).", "r²SCAN single point, 11 runs (spin-polarised): from 11 s (29 atoms, 3×3×3 k-mesh) to 6.0 min (58 atoms, 96 k-points) on 16 vCPUs, summing to 13 min.", "r²SCAN relaxation (29 atoms, 72 k-points, spin-polarised, 4 steps): 62 s on 16 vCPUs (Intel Xeon).", "r²SCAN single point (58 atoms, 90 k-points, spin-polarised): 60 min on 32 vCPUs (Intel Xeon).", "r²SCAN single point with band energies (58 atoms, 90 k-points, bands at 144 k-points, spin-polarised): 7.1 min on 16 vCPUs (AMD EPYC).", "Together these used 38 vCPU-hours."]}}